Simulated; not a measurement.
{"material": "monolayer ZrNCl on MoSi₂(110)", "family": "contacts to monolayer semiconductors", "design": {"channel": "ZrNCl", "contact": "MoSi2", "face": null}, "system": "monolayer ZrNCl on MoSi₂(110)", "channel": "ZrNCl", "contact": "MoSi₂", "contact_structure": "C11b", "contact_face": "(110)", "method": "One unstrained sheet on a slab of the contact, relaxed in r²SCAN+rVV10 by our DFT code, with 0.1 eV of Gaussian smearing, from a structure that the learned potential PET-MAD had chosen and relaxed. The free sheet's HSE06 band edges, with spin–orbit shifts from r²SCAN in VASP, are placed by the electrostatic potential at the sheet's innermost atoms. The values are the cells' weighted mean.", "check_against_measurements": {"summary": "Against published spectra of 18 monolayers on clean conductors (such as those of Bruix et al.), hole barriers were 0.20 eV off (root mean square, and 0.64 at worst), and the change from one channel to another 0.13 eV off, while three monolayer transistors' electron barriers (Xing et al. and Liu et al.) were 0.16 to 0.63 eV under the calculated ones. The change from one contact to another is much less sure: in those spectra it was 0.23 eV off, no better than predicting no change (0.20), and in devices, mostly of thicker flakes that were calculated as one sheet, it was 0.34 eV off against 0.42, a gain that rests on one laboratory's series, with only 5 of 14 large calculated changes measured at half their size or more. One more measured contact gave no result, as its relaxation didn't settle. A later comparison, with one spectrum each of MoSSe, WSSe, PtTe₂, phosphorene, arsenene and PbI₂ (such as that of Sakano et al.), was worse: their hole barriers were 0.38 eV off (0.73 for phosphorene), and a change of channel 0.41 eV, against 0.73 for predicting none. Beyond those, only the dichalcogenides of Mo and W, PtSe₂, InSe and GaSe were compared. The other properties, the metallic compounds and most of the other contacts weren't.", "properties": {"electron barrier": {"bar": "missed, with an error of 0.23 eV in a change of contact in spectra, against 0.20 for predicting no change, though it met the bar in devices and, over all the spectra, for a change of channel", "least_change_taken_as_resolved": "0.45 eV"}, "hole barrier": {"bar": "missed, with an error of 0.23 eV in a change of contact in spectra, against 0.20 for predicting no change, though it met the bar in devices and, over all the spectra, for a change of channel", "least_change_taken_as_resolved": "0.45 eV"}}, "failed": {"a barrier's change between two contacts, against spectra": "an error in a change of 0.23 eV, against a bar of 0.40 and 0.20 for predicting no change, though it beat that against devices"}}, "limits": "This is an ideal, clean and static contact to an undoped sheet, unlike a metal that is evaporated straight onto one. The free sheet's edges are moved rigidly, which leaves out the contact's screening of the gap and the mixing of their states. Barriers read from transistors can be far lower. Only pure Fe, Co and Ni have spin, and no charge density wave is looked for, though a contact's free top layer can relax into one. The sheet can shift one thin slab's work function by up to about 0.3 eV.", "definitions": "The electron barrier is the sheet's conduction edge less the Fermi level, and the hole barrier the Fermi level less its valence edge. The spacing is between the two facing planes of atoms. The work of separation parts the two without letting either relax.", "free_sheet": {"structure": "β", "lattice_A": [3.604, 3.604], "ionisation_energy_eV": 7.379, "electron_affinity_eV": 4.498}, "values": {"electron_barrier_eV": 0.139, "hole_barrier_eV": 2.742, "work_function_of_slab_underside_eV": 4.191, "vacuum_level_change_on_adding_sheet_eV": 0.519, "rigid_work_of_separation_J_per_m2": 0.389, "spacing_between_outer_planes_A": 3.309}, "cells": [{"contact_thickness": "4 planes", "contact_strains": [-0.0395, -0.0419], "area_A2": 146.2, "weight": 0.5, "values": {"electron_barrier_eV": 0.141, "hole_barrier_eV": 2.74, "work_function_of_slab_underside_eV": 4.195, "vacuum_level_change_on_adding_sheet_eV": 0.515, "rigid_work_of_separation_J_per_m2": 0.385, "spacing_between_outer_planes_A": 3.314}, "largest_force_eV_per_A": 0.02, "structure_from_learned_potential": {"cell_A": [[-3.604, 12.483, 0.0], [-9.009, -9.363, 0.0], [0.0, 0.0, 30.258]], "symbols": ["Zr", "Zr", "N", "N", "Cl", "Cl", "Zr", "Zr", "N", "N", "Cl", "Cl", "Zr", "Zr", "N", "N", "Cl", "Cl", "Zr", "Zr", "N", "N", "Cl", "Cl", "Zr", "Zr", "N", "N", "Cl", "Cl", "Zr", "Zr", "N", "N", "Cl", "Cl", "Zr", "Zr", "N", "N", "Cl", "Cl", "Zr", "Zr", "N", "N", "Cl", "Cl", "Zr", "Zr", "N", "N", "Cl", "Cl", "Zr", "Zr", "N", "N", "Cl", "Cl", "Zr", "Zr", "N", "N", "Cl", "Cl", "Zr", "Zr", "N", "N", "Cl", "Cl", "Zr", "Zr", "N", "N", "Cl", "Cl", "Mo", "Mo", "Mo", "Mo", "Mo", "Mo", "Mo", "Mo", "Mo", "Si", "Si", "Si", "Si", "Si", "Si", "Si", "Si", "Si", "Si", "Si", "Si", "Si", "Si", "Si", "Si", "Si", "Si", "Mo", "Mo", "Mo", "Mo", "Mo", "Mo", "Mo", "Mo", "Mo", "Si", "Si", "Si", "Si", "Si", "Si", "Si", "Si", "Si", "Si", "Si", "Si", "Si", "Si", "Si", "Si", "Si", "Si", "Mo", "Mo", "Mo", "Mo", "Mo", "Mo", "Mo", "Mo", "Mo", "Si", "Si", "Si", "Si", "Si", "Si", "Si", "Si", "Si", "Si", "Si", "Si", "Si", "Si", "Si", "Si", "Si", "Si", "Mo", "Mo", "Mo", "Mo", "Mo", "Mo", "Mo", "Mo", "Mo", "Si", "Si", "Si", "Si", "Si", "Si", "Si", "Si", "Si", "Si", "Si", "Si", "Si", "Si", "Si", "Si", "Si", "Si"], "positions_A": [[-11.427, 1.233, 21.445], [-9.628, 2.251, 18.838], [-11.432, 1.232, 19.268], [-9.626, 2.277, 20.981], [-11.426, 3.327, 23.233], [-11.555, 3.285, 16.906], [-13.223, 4.361, 21.436], [-11.44, 5.389, 18.787], [-13.231, 4.368, 19.237], [-11.424, 5.4, 20.941], [-13.207, 6.427, 23.234], [-13.3, 6.53, 16.88], [-15.021, 7.468, 21.451], [-13.235, 8.516, 18.821], [-15.022, 7.472, 19.268], [-13.21, 8.497, 20.969], [-15.02, 9.54, 23.242], [-15.013, 9.572, 17.019], [-9.633, 4.355, 21.418], [-7.821, 5.364, 18.8], [-9.644, 4.347, 19.201], [-7.836, 5.379, 20.951], [-9.63, 6.426, 23.217], [-9.625, 6.389, 16.794], [-11.413, 7.468, 21.409], [-9.607, 8.517, 18.787], [-11.412, 7.476, 19.178], [-9.617, 8.496, 20.941], [-11.413, 9.526, 23.232], [-11.329, 9.665, 16.876], [-13.212, 10.581, 21.443], [-11.41, 11.634, 18.844], [-13.206, 10.582, 19.261], [-11.408, 11.62, 20.992], [-13.228, 12.67, 23.245], [-13.23, 12.663, 17.042], [-7.827, 7.455, 21.414], [-6.008, 8.502, 18.828], [-7.824, 7.446, 19.197], [-6.031, 8.493, 20.973], [-7.833, 9.523, 23.235], [-7.719, 9.543, 16.919], [-9.611, 10.576, 21.44], [-7.807, 11.636, 18.85], [-9.601, 10.578, 19.244], [-7.816, 11.622, 20.998], [-9.625, 12.658, 23.258], [-9.605, 12.702, 17.032], [-11.426, 13.708, 21.46], [-9.624, 14.735, 18.86], [-11.43, 13.707, 19.286], [-9.626, 14.746, 21.008], [-11.442, 15.805, 23.243], [-11.467, 15.698, 16.957], [-4.221, 7.459, 21.444], [-2.412, 8.506, 18.854], [-4.219, 7.455, 19.267], [-2.41, 8.503, 20.99], [-4.226, 9.542, 23.24], [-4.202, 9.53, 17.023], [-6.018, 10.582, 21.449], [-4.228, 11.632, 18.84], [-6.017, 10.577, 19.27], [-4.222, 11.642, 20.985], [-6.015, 12.666, 23.253], [-6.054, 12.683, 17.026], [-7.818, 13.708, 21.47], [-6.037, 14.757, 18.847], [-7.821, 13.709, 19.296], [-6.017, 14.753, 20.996], [-7.821, 15.792, 23.257], [-7.825, 15.777, 17.032], [-9.634, 16.827, 21.448], [-7.824, 17.858, 18.846], [-9.636, 16.817, 19.259], [-7.827, 17.858, 20.991], [-9.645, 18.904, 23.234], [-9.582, 18.813, 16.938], [-2.4, 8.321, 13.782], [-5.409, 5.213, 13.8], [-1.194, 4.147, 13.82], [-8.4, 2.09, 13.804], [-4.203, 1.04, 13.783], [0.016, -0.001, 13.813], [-7.214, -2.092, 13.826], [-3.013, -3.114, 13.808], [-6.006, -6.236, 13.843], [-4.218, 10.074, 13.885], [-7.214, 6.965, 13.885], [-3.02, 5.904, 13.891], [-10.206, 3.827, 13.875], [-6.008, 2.799, 13.909], [-1.821, 1.734, 13.9], [-9.02, -0.332, 13.884], [-4.826, -1.36, 13.909], [-7.828, -4.502, 13.875], [-2.381, -0.706, 13.905], [-5.396, -3.815, 13.877], [-4.783, 7.63, 13.917], [-8.393, -6.956, 13.886], [-7.783, 4.512, 13.885], [-3.589, 3.457, 13.896], [-10.787, 1.369, 13.92], [-6.597, 0.339, 13.883], [-9.612, -2.791, 13.901], [-9.91, 0.52, 11.584], [-3.904, 6.762, 11.584], [-8.709, -3.641, 11.584], [-6.907, 3.641, 11.584], [-2.703, 2.601, 11.584], [-11.111, 4.681, 11.584], [-5.706, -0.52, 11.584], [-1.502, -1.56, 11.584], [-8.108, 7.802, 11.584], [-11.722, 2.264, 11.603], [-5.716, 8.506, 11.603], [-10.521, -1.897, 11.603], [-8.719, 5.385, 11.603], [-4.515, 4.344, 11.603], [-9.32, -6.058, 11.603], [-7.518, 1.224, 11.603], [-3.314, 0.183, 11.603], [-6.317, -2.938, 11.603], [-0.891, 0.857, 11.603], [-3.894, -2.264, 11.603], [-3.293, 9.179, 11.603], [-6.897, -5.385, 11.603], [-6.296, 6.058, 11.603], [-2.092, 5.018, 11.603], [-9.299, 2.938, 11.603], [-5.095, 1.897, 11.603], [-8.098, -1.224, 11.603], [-8.408, 2.081, 9.312], [-2.402, 8.322, 9.312], [-7.207, -2.081, 9.312], [-5.406, 5.201, 9.312], [-1.201, 4.161, 9.312], [-6.006, -6.242, 9.312], [-4.204, 1.04, 9.312], [0.0, 0.0, 9.312], [-3.003, -3.121, 9.312], [-10.221, 3.824, 9.293], [-4.215, 10.066, 9.293], [-9.019, -0.337, 9.293], [-7.218, 6.945, 9.293], [-3.013, 5.905, 9.293], [-7.818, -4.498, 9.293], [-6.016, 2.784, 9.293], [-1.812, 1.744, 9.293], [-4.815, -1.377, 9.293], [-8.398, -6.945, 9.293], [-2.392, -0.703, 9.293], [-10.801, 1.377, 9.293], [-5.395, -3.824, 9.293], [-4.795, 7.619, 9.293], [-9.599, -2.784, 9.293], [-7.798, 4.498, 9.293], [-3.593, 3.458, 9.293], [-6.596, 0.337, 9.293], [-6.907, 3.641, 7.091], [-9.91, 0.52, 7.091], [-5.706, -0.52, 7.091], [-3.904, 6.762, 7.091], [-8.709, -3.641, 7.091], [-4.505, -4.681, 7.091], [-2.703, 2.601, 7.091], [-7.508, -7.802, 7.091], [-1.502, -1.56, 7.091], [-8.719, 5.385, 7.0], [-11.722, 2.264, 7.0], [-7.518, 1.224, 7.0], [-5.716, 8.506, 7.0], [-10.521, -1.897, 7.0], [-6.317, -2.938, 7.0], [-4.515, 4.344, 7.0], [-9.32, -6.058, 7.0], [-3.314, 0.183, 7.0], [-6.897, -5.385, 7.0], [-0.891, 0.857, 7.0], [-9.299, 2.938, 7.0], [-3.894, -2.264, 7.0], [-3.293, 9.179, 7.0], [-8.098, -1.224, 7.0], [-6.296, 6.058, 7.0], [-2.092, 5.018, 7.0], [-5.095, 1.897, 7.0]]}, "structure_after_dft": {"cell_A": [[-3.604, 12.483, 0.0], [-9.009, -9.363, 0.0], [0.0, 0.0, 30.258]], "symbols": ["Zr", "Zr", "N", "N", "Cl", "Cl", "Zr", "Zr", "N", "N", "Cl", "Cl", "Zr", "Zr", "N", "N", "Cl", "Cl", "Zr", "Zr", "N", "N", "Cl", "Cl", "Zr", "Zr", "N", "N", "Cl", "Cl", "Zr", "Zr", "N", "N", "Cl", "Cl", "Zr", "Zr", "N", "N", "Cl", "Cl", "Zr", "Zr", "N", "N", "Cl", "Cl", "Zr", "Zr", "N", "N", "Cl", "Cl", "Zr", "Zr", "N", "N", "Cl", "Cl", "Zr", "Zr", "N", "N", "Cl", "Cl", "Zr", "Zr", "N", "N", "Cl", "Cl", "Zr", "Zr", "N", "N", "Cl", "Cl", "Mo", "Mo", "Mo", "Mo", "Mo", "Mo", "Mo", "Mo", "Mo", "Si", "Si", "Si", "Si", "Si", "Si", "Si", "Si", "Si", "Si", "Si", "Si", "Si", "Si", "Si", "Si", "Si", "Si", "Mo", "Mo", "Mo", "Mo", "Mo", "Mo", "Mo", "Mo", "Mo", "Si", "Si", "Si", "Si", "Si", "Si", "Si", "Si", "Si", "Si", "Si", "Si", "Si", "Si", "Si", "Si", "Si", "Si", "Mo", "Mo", "Mo", "Mo", "Mo", "Mo", "Mo", "Mo", "Mo", "Si", "Si", "Si", "Si", "Si", "Si", "Si", "Si", "Si", "Si", "Si", "Si", "Si", "Si", "Si", "Si", "Si", "Si", "Mo", "Mo", "Mo", "Mo", "Mo", "Mo", "Mo", "Mo", "Mo", "Si", "Si", "Si", "Si", "Si", "Si", "Si", "Si", "Si", "Si", "Si", "Si", "Si", "Si", "Si", "Si", "Si", "Si"], "positions_A": [[-11.43, 1.225, 21.538], [-9.629, 2.255, 18.935], [-11.432, 1.222, 19.368], [-9.63, 2.269, 21.086], [-11.428, 3.316, 23.334], [-11.479, 3.28, 17.063], [-13.228, 4.35, 21.529], [-11.435, 5.382, 18.9], [-13.233, 4.352, 19.346], [-11.429, 5.39, 21.059], [-13.217, 6.425, 23.333], [-13.263, 6.46, 17.042], [-15.027, 7.464, 21.536], [-13.23, 8.509, 18.92], [-15.028, 7.467, 19.361], [-13.22, 8.499, 21.075], [-15.026, 9.538, 23.339], [-15.02, 9.557, 17.109], [-9.633, 4.348, 21.52], [-7.824, 5.372, 18.909], [-9.638, 4.346, 19.33], [-7.833, 5.381, 21.066], [-9.629, 6.424, 23.324], [-9.626, 6.403, 16.975], [-11.422, 7.463, 21.513], [-9.618, 8.512, 18.904], [-11.419, 7.466, 19.316], [-9.623, 8.499, 21.061], [-11.42, 9.531, 23.334], [-11.387, 9.598, 17.056], [-13.224, 10.58, 21.537], [-11.421, 11.629, 18.942], [-13.221, 10.582, 19.366], [-11.42, 11.621, 21.094], [-13.231, 12.666, 23.344], [-13.226, 12.658, 17.132], [-7.829, 7.458, 21.516], [-6.017, 8.502, 18.925], [-7.828, 7.454, 19.324], [-6.028, 8.497, 21.077], [-7.828, 9.531, 23.334], [-7.778, 9.556, 17.064], [-9.62, 10.579, 21.534], [-7.817, 11.631, 18.939], [-9.614, 10.583, 19.356], [-7.82, 11.624, 21.093], [-9.624, 12.66, 23.348], [-9.618, 12.688, 17.129], [-11.43, 13.706, 21.547], [-9.628, 14.74, 18.946], [-11.432, 13.706, 19.38], [-9.627, 14.746, 21.1], [-11.436, 15.798, 23.339], [-11.45, 15.736, 17.086], [-4.224, 7.459, 21.535], [-2.416, 8.502, 18.943], [-4.222, 7.457, 19.363], [-2.417, 8.5, 21.092], [-4.226, 9.542, 23.339], [-4.208, 9.531, 17.113], [-6.022, 10.582, 21.536], [-4.223, 11.625, 18.933], [-6.02, 10.58, 19.364], [-4.222, 11.632, 21.086], [-6.017, 12.666, 23.343], [-6.044, 12.674, 17.107], [-7.822, 13.707, 21.548], [-6.03, 14.75, 18.932], [-7.823, 13.708, 19.379], [-6.02, 14.75, 21.089], [-7.822, 15.789, 23.345], [-7.833, 15.784, 17.116], [-9.633, 16.826, 21.536], [-7.825, 17.862, 18.935], [-9.634, 16.822, 19.36], [-7.827, 17.861, 21.088], [-9.637, 18.905, 23.334], [-9.607, 18.864, 17.07], [-2.404, 8.321, 13.73], [-5.407, 5.207, 13.738], [-1.197, 4.154, 13.748], [-8.405, 2.086, 13.741], [-4.203, 1.04, 13.73], [0.008, 0.0, 13.744], [-7.213, -2.087, 13.75], [-3.01, -3.119, 13.742], [-6.006, -6.239, 13.777], [-4.219, 10.068, 13.783], [-7.216, 6.953, 13.776], [-3.015, 5.903, 13.783], [-10.214, 3.823, 13.77], [-6.01, 2.789, 13.787], [-1.815, 1.737, 13.779], [-9.021, -0.335, 13.782], [-4.822, -1.372, 13.783], [-7.823, -4.503, 13.768], [-2.386, -0.705, 13.782], [-5.398, -3.819, 13.768], [-4.793, 7.624, 13.783], [-8.397, -6.951, 13.772], [-7.792, 4.504, 13.773], [-3.592, 3.455, 13.785], [-10.796, 1.372, 13.784], [-6.597, 0.335, 13.782], [-9.609, -2.79, 13.782], [-9.91, 0.52, 11.504], [-3.904, 6.762, 11.504], [-8.709, -3.641, 11.504], [-6.907, 3.641, 11.504], [-2.703, 2.601, 11.504], [-11.111, 4.681, 11.504], [-5.706, -0.52, 11.504], [-1.502, -1.56, 11.504], [-8.108, 7.802, 11.504], [-11.722, 2.264, 11.523], [-5.716, 8.506, 11.523], [-10.521, -1.897, 11.523], [-8.719, 5.385, 11.523], [-4.515, 4.344, 11.523], [-9.32, -6.058, 11.523], [-7.518, 1.224, 11.523], [-3.314, 0.183, 11.523], [-6.317, -2.938, 11.523], [-0.891, 0.857, 11.523], [-3.894, -2.264, 11.523], [-3.293, 9.179, 11.523], [-6.897, -5.385, 11.523], [-6.296, 6.058, 11.523], [-2.092, 5.018, 11.523], [-9.299, 2.938, 11.523], [-5.095, 1.897, 11.523], [-8.098, -1.224, 11.523], [-8.408, 2.081, 9.245], [-2.402, 8.322, 9.245], [-7.207, -2.081, 9.245], [-5.406, 5.201, 9.245], [-1.201, 4.161, 9.245], [-6.006, -6.242, 9.245], [-4.204, 1.04, 9.245], [0.0, 0.0, 9.245], [-3.003, -3.121, 9.245], [-10.221, 3.824, 9.201], [-4.215, 10.066, 9.201], [-9.019, -0.337, 9.201], [-7.218, 6.945, 9.201], [-3.013, 5.905, 9.201], [-7.818, -4.498, 9.201], [-6.016, 2.784, 9.201], [-1.812, 1.744, 9.201], [-4.815, -1.377, 9.201], [-8.398, -6.945, 9.201], [-2.392, -0.703, 9.201], [-10.801, 1.377, 9.201], [-5.395, -3.824, 9.201], [-4.795, 7.619, 9.201], [-9.599, -2.784, 9.201], [-7.798, 4.498, 9.201], [-3.593, 3.458, 9.201], [-6.596, 0.337, 9.201], [-6.907, 3.641, 7.01], [-9.91, 0.52, 7.01], [-5.706, -0.52, 7.01], [-3.904, 6.762, 7.01], [-8.709, -3.641, 7.01], [-4.505, -4.681, 7.01], [-2.703, 2.601, 7.01], [-7.508, -7.802, 7.01], [-1.502, -1.56, 7.01], [-8.719, 5.385, 6.928], [-11.722, 2.264, 6.928], [-7.518, 1.224, 6.928], [-5.716, 8.506, 6.928], [-10.521, -1.897, 6.928], [-6.317, -2.938, 6.928], [-4.515, 4.344, 6.928], [-9.32, -6.058, 6.928], [-3.314, 0.183, 6.928], [-6.897, -5.385, 6.928], [-0.891, 0.857, 6.928], [-9.299, 2.938, 6.928], [-3.894, -2.264, 6.928], [-3.293, 9.179, 6.928], [-8.098, -1.224, 6.928], [-6.296, 6.058, 6.928], [-2.092, 5.018, 6.928], [-5.095, 1.897, 6.928]]}}, {"contact_thickness": "5 planes", "contact_strains": [-0.0395, -0.0419], "area_A2": 146.2, "weight": 0.5, "values": {"electron_barrier_eV": 0.137, "hole_barrier_eV": 2.744, "work_function_of_slab_underside_eV": 4.187, "vacuum_level_change_on_adding_sheet_eV": 0.523, "rigid_work_of_separation_J_per_m2": 0.393, "spacing_between_outer_planes_A": 3.303}, "largest_force_eV_per_A": 0.005, "structure_from_learned_potential": {"cell_A": [[-3.604, 12.483, 0.0], [-9.009, -9.363, 0.0], [0.0, 0.0, 32.585]], "symbols": ["Zr", "Zr", "N", "N", "Cl", "Cl", "Zr", "Zr", "N", "N", "Cl", "Cl", "Zr", "Zr", "N", "N", "Cl", "Cl", "Zr", "Zr", "N", "N", "Cl", "Cl", "Zr", "Zr", "N", "N", "Cl", "Cl", "Zr", "Zr", "N", "N", "Cl", "Cl", "Zr", "Zr", "N", "N", "Cl", "Cl", "Zr", "Zr", "N", "N", "Cl", "Cl", "Zr", "Zr", "N", "N", "Cl", "Cl", "Zr", "Zr", "N", "N", "Cl", "Cl", "Zr", "Zr", "N", "N", "Cl", "Cl", "Zr", "Zr", "N", "N", "Cl", "Cl", "Zr", "Zr", "N", "N", "Cl", "Cl", "Mo", "Mo", "Mo", "Mo", "Mo", "Mo", "Mo", "Mo", "Mo", "Si", "Si", "Si", "Si", "Si", "Si", "Si", "Si", "Si", "Si", "Si", "Si", "Si", "Si", "Si", "Si", "Si", "Si", "Mo", "Mo", "Mo", "Mo", "Mo", "Mo", "Mo", "Mo", "Mo", "Si", "Si", "Si", "Si", "Si", "Si", "Si", "Si", "Si", "Si", "Si", "Si", "Si", "Si", "Si", "Si", "Si", "Si", "Mo", "Mo", "Mo", "Mo", "Mo", "Mo", "Mo", "Mo", "Mo", "Si", "Si", "Si", "Si", "Si", "Si", "Si", "Si", "Si", "Si", "Si", "Si", "Si", "Si", "Si", "Si", "Si", "Si", "Mo", "Mo", "Mo", "Mo", "Mo", "Mo", "Mo", "Mo", "Mo", "Si", "Si", "Si", "Si", "Si", "Si", "Si", "Si", "Si", "Si", "Si", "Si", "Si", "Si", "Si", "Si", "Si", "Si", "Mo", "Mo", "Mo", "Mo", "Mo", "Mo", "Mo", "Mo", "Mo", "Si", "Si", "Si", "Si", "Si", "Si", "Si", "Si", "Si", "Si", "Si", "Si", "Si", "Si", "Si", "Si", "Si", "Si"], "positions_A": [[-11.429, 1.232, 23.773], [-9.629, 2.253, 21.165], [-11.433, 1.231, 21.596], [-9.628, 2.276, 23.309], [-11.428, 3.326, 25.561], [-11.544, 3.284, 19.244], [-13.225, 4.36, 23.764], [-11.441, 5.389, 21.117], [-13.233, 4.366, 21.567], [-11.426, 5.399, 23.271], [-13.209, 6.428, 25.562], [-13.294, 6.518, 19.22], [-15.023, 7.469, 23.778], [-13.235, 8.516, 21.149], [-15.023, 7.472, 21.596], [-13.213, 8.499, 23.297], [-15.022, 9.54, 25.57], [-15.013, 9.57, 19.344], [-9.634, 4.355, 23.747], [-7.822, 5.365, 21.129], [-9.645, 4.348, 21.533], [-7.837, 5.379, 23.281], [-9.631, 6.427, 25.546], [-9.626, 6.391, 19.124], [-11.414, 7.469, 23.738], [-9.609, 8.518, 21.118], [-11.413, 7.475, 21.512], [-9.618, 8.498, 23.272], [-11.415, 9.528, 25.561], [-11.34, 9.656, 19.217], [-13.214, 10.583, 23.771], [-11.413, 11.635, 21.172], [-13.209, 10.583, 21.59], [-11.411, 11.621, 23.32], [-13.23, 12.671, 25.574], [-13.232, 12.665, 19.365], [-7.828, 7.456, 23.743], [-6.011, 8.502, 21.155], [-7.826, 7.447, 21.529], [-6.031, 8.494, 23.301], [-7.833, 9.524, 25.563], [-7.732, 9.546, 19.254], [-9.613, 10.578, 23.768], [-7.81, 11.636, 21.177], [-9.604, 10.581, 21.574], [-7.817, 11.624, 23.325], [-9.626, 12.658, 25.585], [-9.609, 12.7, 19.357], [-11.428, 13.709, 23.787], [-9.626, 14.737, 21.186], [-11.431, 13.708, 21.612], [-9.627, 14.746, 23.335], [-11.444, 15.804, 25.571], [-11.464, 15.705, 19.29], [-4.222, 7.46, 23.772], [-2.414, 8.506, 21.18], [-4.22, 7.456, 21.594], [-2.412, 8.503, 23.318], [-4.228, 9.542, 25.569], [-4.204, 9.53, 19.346], [-6.019, 10.582, 23.776], [-4.228, 11.631, 21.167], [-6.018, 10.578, 21.596], [-4.223, 11.641, 23.313], [-6.017, 12.667, 25.58], [-6.052, 12.683, 19.349], [-7.82, 13.709, 23.796], [-6.038, 14.757, 21.173], [-7.822, 13.709, 21.621], [-6.019, 14.753, 23.324], [-7.823, 15.792, 25.584], [-7.827, 15.779, 19.355], [-9.634, 16.827, 23.775], [-7.826, 17.86, 21.173], [-9.636, 16.818, 21.588], [-7.828, 17.859, 23.319], [-9.645, 18.904, 25.563], [-9.586, 18.823, 19.271], [-2.4, 8.322, 16.084], [-5.409, 5.211, 16.097], [-1.195, 4.149, 16.116], [-8.401, 2.089, 16.102], [-4.203, 1.04, 16.084], [0.015, -0.001, 16.109], [-7.213, -2.09, 16.122], [-3.012, -3.115, 16.105], [-6.006, -6.236, 16.142], [-4.218, 10.074, 16.196], [-7.214, 6.964, 16.197], [-3.021, 5.905, 16.201], [-10.208, 3.827, 16.188], [-6.01, 2.799, 16.221], [-1.822, 1.736, 16.213], [-9.021, -0.331, 16.195], [-4.825, -1.36, 16.222], [-7.829, -4.501, 16.189], [-2.381, -0.706, 16.216], [-5.395, -3.815, 16.191], [-4.782, 7.628, 16.229], [-8.393, -6.956, 16.199], [-7.783, 4.51, 16.199], [-3.589, 3.456, 16.206], [-10.787, 1.369, 16.232], [-6.596, 0.339, 16.193], [-9.61, -2.792, 16.213], [-9.91, 0.52, 13.877], [-3.904, 6.762, 13.877], [-8.709, -3.641, 13.877], [-6.907, 3.641, 13.877], [-2.703, 2.601, 13.877], [-11.111, 4.681, 13.877], [-5.706, -0.52, 13.877], [-1.502, -1.56, 13.877], [-8.108, 7.802, 13.877], [-11.722, 2.264, 13.91], [-5.716, 8.506, 13.91], [-10.521, -1.897, 13.91], [-8.719, 5.385, 13.91], [-4.515, 4.344, 13.91], [-9.32, -6.058, 13.91], [-7.518, 1.224, 13.91], [-3.314, 0.183, 13.91], [-6.317, -2.938, 13.91], [-0.891, 0.857, 13.91], [-3.894, -2.264, 13.91], [-3.293, 9.179, 13.91], [-6.897, -5.385, 13.91], [-6.296, 6.058, 13.91], [-2.092, 5.018, 13.91], [-9.299, 2.938, 13.91], [-5.095, 1.897, 13.91], [-8.098, -1.224, 13.91], [-8.408, 2.081, 11.611], [-2.402, 8.322, 11.611], [-7.207, -2.081, 11.611], [-5.406, 5.201, 11.611], [-1.201, 4.161, 11.611], [-6.006, -6.242, 11.611], [-4.204, 1.04, 11.611], [0.0, 0.0, 11.611], [-3.003, -3.121, 11.611], [-10.221, 3.824, 11.605], [-4.215, 10.066, 11.605], [-9.019, -0.337, 11.605], [-7.218, 6.945, 11.605], [-3.013, 5.905, 11.605], [-7.818, -4.498, 11.605], [-6.016, 2.784, 11.605], [-1.812, 1.744, 11.605], [-4.815, -1.377, 11.605], [-8.398, -6.945, 11.605], [-2.392, -0.703, 11.605], [-10.801, 1.377, 11.605], [-5.395, -3.824, 11.605], [-4.795, 7.619, 11.605], [-9.599, -2.784, 11.605], [-7.798, 4.498, 11.605], [-3.593, 3.458, 11.605], [-6.596, 0.337, 11.605], [-6.907, 3.641, 9.333], [-9.91, 0.52, 9.333], [-5.706, -0.52, 9.333], [-3.904, 6.762, 9.333], [-8.709, -3.641, 9.333], [-4.505, -4.681, 9.333], [-2.703, 2.601, 9.333], [-7.508, -7.802, 9.333], [-1.502, -1.56, 9.333], [-8.719, 5.385, 9.304], [-11.722, 2.264, 9.304], [-7.518, 1.224, 9.304], [-5.716, 8.506, 9.304], [-10.521, -1.897, 9.304], [-6.317, -2.938, 9.304], [-4.515, 4.344, 9.304], [-9.32, -6.058, 9.304], [-3.314, 0.183, 9.304], [-6.897, -5.385, 9.304], [-0.891, 0.857, 9.304], [-9.299, 2.938, 9.304], [-3.894, -2.264, 9.304], [-3.293, 9.179, 9.304], [-8.098, -1.224, 9.304], [-6.296, 6.058, 9.304], [-2.092, 5.018, 9.304], [-5.095, 1.897, 9.304], [-5.406, 5.201, 7.106], [-8.408, 2.081, 7.106], [-4.204, 1.04, 7.106], [-2.402, 8.322, 7.106], [-7.207, -2.081, 7.106], [-3.003, -3.121, 7.106], [-1.201, 4.161, 7.106], [-6.006, -6.242, 7.106], [0.0, 0.0, 7.106], [-7.218, 6.945, 7.0], [-10.221, 3.824, 7.0], [-6.016, 2.784, 7.0], [-4.215, 10.066, 7.0], [-9.019, -0.337, 7.0], [-4.815, -1.377, 7.0], [-3.013, 5.905, 7.0], [-7.818, -4.498, 7.0], [-1.812, 1.744, 7.0], [-5.395, -3.824, 7.0], [-8.398, -6.945, 7.0], [-7.798, 4.498, 7.0], [-2.392, -0.703, 7.0], [-10.801, 1.377, 7.0], [-6.596, 0.337, 7.0], [-4.795, 7.619, 7.0], [-9.599, -2.784, 7.0], [-3.593, 3.458, 7.0]]}, "structure_after_dft": {"cell_A": [[-3.604, 12.483, 0.0], [-9.009, -9.363, 0.0], [0.0, 0.0, 32.585]], "symbols": ["Zr", "Zr", "N", "N", "Cl", "Cl", "Zr", "Zr", "N", "N", "Cl", "Cl", "Zr", "Zr", "N", "N", "Cl", "Cl", "Zr", "Zr", "N", "N", "Cl", "Cl", "Zr", "Zr", "N", "N", "Cl", "Cl", "Zr", "Zr", "N", "N", "Cl", "Cl", "Zr", "Zr", "N", "N", "Cl", "Cl", "Zr", "Zr", "N", "N", "Cl", "Cl", "Zr", "Zr", "N", "N", "Cl", "Cl", "Zr", "Zr", "N", "N", "Cl", "Cl", "Zr", "Zr", "N", "N", "Cl", "Cl", "Zr", "Zr", "N", "N", "Cl", "Cl", "Zr", "Zr", "N", "N", "Cl", "Cl", "Mo", "Mo", "Mo", "Mo", "Mo", "Mo", "Mo", "Mo", "Mo", "Si", "Si", "Si", "Si", "Si", "Si", "Si", "Si", "Si", "Si", "Si", "Si", "Si", "Si", "Si", "Si", "Si", "Si", "Mo", "Mo", "Mo", "Mo", "Mo", "Mo", "Mo", "Mo", "Mo", "Si", "Si", "Si", "Si", "Si", "Si", "Si", "Si", "Si", "Si", "Si", "Si", "Si", "Si", "Si", "Si", "Si", "Si", "Mo", "Mo", "Mo", "Mo", "Mo", "Mo", "Mo", "Mo", "Mo", "Si", "Si", "Si", "Si", "Si", "Si", "Si", "Si", "Si", "Si", "Si", "Si", "Si", "Si", "Si", "Si", "Si", "Si", "Mo", "Mo", "Mo", "Mo", "Mo", "Mo", "Mo", "Mo", "Mo", "Si", "Si", "Si", "Si", "Si", "Si", "Si", "Si", "Si", "Si", "Si", "Si", "Si", "Si", "Si", "Si", "Si", "Si", "Mo", "Mo", "Mo", "Mo", "Mo", "Mo", "Mo", "Mo", "Mo", "Si", "Si", "Si", "Si", "Si", "Si", "Si", "Si", "Si", "Si", "Si", "Si", "Si", "Si", "Si", "Si", "Si", "Si"], "positions_A": [[-11.431, 1.226, 23.857], [-9.63, 2.256, 21.254], [-11.434, 1.223, 21.686], [-9.631, 2.27, 23.405], [-11.429, 3.318, 25.652], [-11.481, 3.281, 19.38], [-13.229, 4.351, 23.847], [-11.437, 5.383, 21.218], [-13.234, 4.353, 21.664], [-11.43, 5.391, 23.377], [-13.217, 6.426, 25.651], [-13.265, 6.463, 19.358], [-15.028, 7.465, 23.854], [-13.231, 8.51, 21.239], [-15.029, 7.468, 21.679], [-13.221, 8.5, 23.393], [-15.027, 9.539, 25.658], [-15.021, 9.558, 19.428], [-9.634, 4.35, 23.837], [-7.824, 5.373, 21.228], [-9.639, 4.348, 21.646], [-7.834, 5.382, 23.384], [-9.63, 6.426, 25.641], [-9.627, 6.403, 19.289], [-11.423, 7.464, 23.83], [-9.619, 8.513, 21.222], [-11.42, 7.468, 21.632], [-9.624, 8.5, 23.378], [-11.42, 9.531, 25.652], [-11.385, 9.603, 19.37], [-13.224, 10.58, 23.855], [-11.422, 11.63, 21.26], [-13.221, 10.582, 21.683], [-11.421, 11.622, 23.412], [-13.231, 12.668, 25.662], [-13.227, 12.659, 19.45], [-7.83, 7.459, 23.834], [-6.018, 8.503, 21.244], [-7.829, 7.455, 21.641], [-6.03, 8.498, 23.395], [-7.829, 9.532, 25.652], [-7.777, 9.557, 19.381], [-9.621, 10.579, 23.852], [-7.818, 11.632, 21.258], [-9.615, 10.584, 21.674], [-7.821, 11.625, 23.412], [-9.625, 12.661, 25.666], [-9.619, 12.69, 19.447], [-11.431, 13.707, 23.865], [-9.629, 14.74, 21.265], [-11.433, 13.707, 21.698], [-9.628, 14.747, 23.418], [-11.438, 15.799, 25.657], [-11.452, 15.735, 19.403], [-4.225, 7.46, 23.853], [-2.416, 8.503, 21.263], [-4.223, 7.458, 21.681], [-2.418, 8.501, 23.41], [-4.227, 9.543, 25.658], [-4.209, 9.532, 19.431], [-6.023, 10.583, 23.855], [-4.224, 11.626, 21.252], [-6.021, 10.581, 21.682], [-4.223, 11.633, 23.404], [-6.018, 12.667, 25.662], [-6.045, 12.675, 19.425], [-7.823, 13.708, 23.867], [-6.031, 14.751, 21.252], [-7.824, 13.709, 21.697], [-6.021, 14.75, 23.408], [-7.823, 15.79, 25.664], [-7.834, 15.784, 19.434], [-9.634, 16.827, 23.854], [-7.826, 17.863, 21.254], [-9.635, 16.823, 21.678], [-7.828, 17.862, 23.406], [-9.638, 18.906, 25.652], [-9.608, 18.864, 19.387], [-2.404, 8.32, 16.056], [-5.408, 5.207, 16.064], [-1.197, 4.154, 16.074], [-8.405, 2.086, 16.068], [-4.203, 1.04, 16.056], [0.008, 0.0, 16.07], [-7.213, -2.087, 16.077], [-3.011, -3.118, 16.068], [-6.006, -6.239, 16.104], [-4.219, 10.067, 16.113], [-7.215, 6.953, 16.104], [-3.015, 5.902, 16.114], [-10.214, 3.822, 16.099], [-6.009, 2.79, 16.116], [-1.815, 1.736, 16.109], [-9.021, -0.335, 16.112], [-4.822, -1.372, 16.112], [-7.823, -4.503, 16.096], [-2.386, -0.704, 16.112], [-5.398, -3.818, 16.096], [-4.793, 7.625, 16.113], [-8.398, -6.951, 16.1], [-7.792, 4.504, 16.102], [-3.593, 3.456, 16.116], [-10.796, 1.372, 16.114], [-6.597, 0.336, 16.112], [-9.61, -2.791, 16.111], [-9.91, 0.52, 13.83], [-3.904, 6.762, 13.83], [-8.709, -3.641, 13.83], [-6.907, 3.641, 13.83], [-2.703, 2.601, 13.83], [-11.111, 4.681, 13.83], [-5.706, -0.52, 13.83], [-1.502, -1.56, 13.83], [-8.108, 7.802, 13.83], [-11.722, 2.264, 13.849], [-5.716, 8.506, 13.849], [-10.521, -1.897, 13.849], [-8.719, 5.385, 13.849], [-4.515, 4.344, 13.849], [-9.32, -6.058, 13.849], [-7.518, 1.224, 13.849], [-3.314, 0.183, 13.849], [-6.317, -2.938, 13.849], [-0.891, 0.857, 13.849], [-3.894, -2.264, 13.849], [-3.293, 9.179, 13.849], [-6.897, -5.385, 13.849], [-6.296, 6.058, 13.849], [-2.092, 5.018, 13.849], [-9.299, 2.938, 13.849], [-5.095, 1.897, 13.849], [-8.098, -1.224, 13.849], [-8.408, 2.081, 11.556], [-2.402, 8.322, 11.556], [-7.207, -2.081, 11.556], [-5.406, 5.201, 11.556], [-1.201, 4.161, 11.556], [-6.006, -6.242, 11.556], [-4.204, 1.04, 11.556], [0.0, 0.0, 11.556], [-3.003, -3.121, 11.556], [-10.221, 3.824, 11.542], [-4.215, 10.066, 11.542], [-9.019, -0.337, 11.542], [-7.218, 6.945, 11.542], [-3.013, 5.905, 11.542], [-7.818, -4.498, 11.542], [-6.016, 2.784, 11.542], [-1.812, 1.744, 11.542], [-4.815, -1.377, 11.542], [-8.398, -6.945, 11.542], [-2.392, -0.703, 11.542], [-10.801, 1.377, 11.542], [-5.395, -3.824, 11.542], [-4.795, 7.619, 11.542], [-9.599, -2.784, 11.542], [-7.798, 4.498, 11.542], [-3.593, 3.458, 11.542], [-6.596, 0.337, 11.542], [-6.907, 3.641, 9.278], [-9.91, 0.52, 9.278], [-5.706, -0.52, 9.278], [-3.904, 6.762, 9.278], [-8.709, -3.641, 9.278], [-4.505, -4.681, 9.278], [-2.703, 2.601, 9.278], [-7.508, -7.802, 9.278], [-1.502, -1.56, 9.278], [-8.719, 5.385, 9.239], [-11.722, 2.264, 9.239], [-7.518, 1.224, 9.239], [-5.716, 8.506, 9.239], [-10.521, -1.897, 9.239], [-6.317, -2.938, 9.239], [-4.515, 4.344, 9.239], [-9.32, -6.058, 9.239], [-3.314, 0.183, 9.239], [-6.897, -5.385, 9.239], [-0.891, 0.857, 9.239], [-9.299, 2.938, 9.239], [-3.894, -2.264, 9.239], [-3.293, 9.179, 9.239], [-8.098, -1.224, 9.239], [-6.296, 6.058, 9.239], [-2.092, 5.018, 9.239], [-5.095, 1.897, 9.239], [-5.406, 5.201, 7.043], [-8.408, 2.081, 7.043], [-4.204, 1.04, 7.043], [-2.402, 8.322, 7.043], [-7.207, -2.081, 7.043], [-3.003, -3.121, 7.043], [-1.201, 4.161, 7.043], [-6.006, -6.242, 7.043], [0.0, 0.0, 7.043], [-7.218, 6.945, 6.961], [-10.221, 3.824, 6.961], [-6.016, 2.784, 6.961], [-4.215, 10.066, 6.961], [-9.019, -0.337, 6.961], [-4.815, -1.377, 6.961], [-3.013, 5.905, 6.961], [-7.818, -4.498, 6.961], [-1.812, 1.744, 6.961], [-5.395, -3.824, 6.961], [-8.398, -6.945, 6.961], [-7.798, 4.498, 6.961], [-2.392, -0.703, 6.961], [-10.801, 1.377, 6.961], [-6.596, 0.337, 6.961], [-4.795, 7.619, 6.961], [-9.599, -2.784, 6.961], [-3.593, 3.458, 6.961]]}}], "notes_on_the_results": {"notes": ["in the slab's own method the sheet's conduction edge lies at −0.12 eV from the Fermi level, so with 0.1 eV of smearing electrons enter that band and hold the Fermi level there; the electron barrier uses HSE06's edge with its spin–orbit shift, which lies at +0.26 eV from that one"]}, "run_times": ["starting structure from the learned potential PET-MAD, 2 runs (186 to 213 atoms): 90 to 113 s each on 16 vCPUs (AMD EPYC).", "r²SCAN+rVV10 relaxation in our DFT code, 2 runs (186 to 213 atoms): 694 to 1,968 s each on 60 vCPUs (AMD EPYC).", "r²SCAN+rVV10 single point in our DFT code, 2 runs (186 to 213 atoms): 227 to 432 s each on 60 vCPUs (AMD EPYC).", "r²SCAN+rVV10 single points on the whole and its two parts in our DFT code, 2 runs (186 to 213 atoms): 282 to 658 s each on 60 vCPUs (AMD EPYC, Intel Xeon)."]}